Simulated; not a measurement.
{"title": "Diffusion of Ga through hexagonal NbN, by Nb vacancies", "series": ["Ga in conducting nitrides, on a metal's site", "Guests in hexagonal NbN, on the Nb site"], "method": "Plane-wave PAW DFT in our DFT code, in a neutral periodic cell of the ideal crystal, of fixed size, at 0 K, with no zero-point energy or spin–orbit coupling. The learned potential PET-OMat-S 1.0 proposed starting structures, and gives none of the values. r²SCAN relaxed them with quicker settings: a 2×2×2 k-mesh, a smearing of 0.2 eV, coarser grids, larger cores for a host's late metals, and plane waves that fade out around 390 eV. r²SCAN's energies are single points at those structures, on a 6×6×6 mesh (interpolated from a coarser one) with that cutoff at 510 eV and a search for lower electronic and magnetic states, and are extrapolated from a smearing of 0.1 eV to none. PBEsol, RPBE and optB86b-vdW gave single points on the coarse mesh, with spin only where r²SCAN has moments and with those structures stretched to each one's own lattice, and take r²SCAN's correction for the mesh.", "search": "The potential found 10 forms and tried 42 paths between them. r²SCAN then made 18 relaxations, screened the saddles that could matter by single points, and made 18 climbing-image elastic bands, from bent starts. No saddle's vibrations were calculated. The search allows one vacancy, within 5.2 Å of the guest, and at most one host atom on a wrong site, so it leaves out clusters of vacancies. This is diffusion through the perfect lattice, while in a real film grain boundaries are often much faster.", "definitions": "The migration barrier is the highest saddle of the lowest path found on which the guest can travel without end, over the defect's lowest form. The pair has to travel as a whole, so the vacancy must also get round the guest, or leave it and come back. A binding energy is positive where the two attract. The activation energies are the highest saddle over the lone guest on its site, with and without the cost of making the vacancy, and hold at low temperature while few guests are paired. But where a vacancy costs less than the binding energy, most guests on these sites are paired in equilibrium, so the one with equilibrium vacancies counts from the pair, and equals the migration barrier. Clusters aren't allowed for. A guest that prefers another sort of site has to pay that difference too. A removed host atom goes to a reservoir at either of two limits. Each is where the host meets that pure element (body-centred cubic Nb; N₂ gas) or, if that comes first, where the other element's vacancies cost nothing. Each method has its own limits, which are named as in r²SCAN. These are outer bounds, which ignore antisites, the host's other compounds and any that the guest would form. A relaxation volume is by how much the defect would swell the crystal at a fixed shape (which the bulk modulus also assumes), and directions are on the conventional cell's three axes.", "known_errors": "Against measurements, the main method's activation energies with equilibrium vacancies, taken at a pure element's chemical potential or midway between the two and not at these records' narrower limits, were 51% off on average (2.25 eV, and at worst 101% too high, for Mo in MoSi₂) for 10 cases in TiC, ZrC, NbC, NiAl, MoSi₂, TiSi₂, CoSi₂ and TiN, and 9 were too high. That misses our mark for the values. The other functionals erred alike. The cell's size and the search's limits explain a part. The rest, which wasn't tested, is probably that real samples are off stoichiometry, and diffuse by clusters of defects or along boundaries. So diffusion in a real film may be many decades faster. The barrier wasn't checked apart from the other terms. In tests, a final mesh 1.6 times as dense moved 9 barriers by 0.01 eV on average (0.4% of their size, and 0.03 eV at most), and 21 vacancies' formation energies by 0.03 eV on average (1.4% of their size, and 0.13 eV at most). Cells of twice the size moved 14 barriers by 0.09 eV on average (3.0% of their size, and 0.39 eV at most), and 12 vacancies' formation energies by 0.07 eV on average (2.3% of their size, and 0.29 eV at most). VASP in our DFT code's place moved 7 barriers by 0.01 eV on average (0.3% of their size, and 0.02 eV at most), and 4 vacancies' formation energies by 0.01 eV on average (0.3% of their size, and 0.02 eV at most). The search can miss a lower path or form. Of 53 routes that a test searched again, twice as hard and with other potentials, 4 ended with a saddle or a resting form over 0.1 eV lower, and 2 with one that much higher, by up to 23% of the barrier. Binding energies are less sure in proportion. The denser mesh moved 7 of them by 0.03 eV on average (9% of their size, and 0.06 eV at most), and the larger cells moved 10 by 0.04 eV (10%, and 0.14 eV at most).", "host": {"name": "hexagonal NbN", "structure": "WC type", "space_group": "P-6m2 (187)", "r²SCAN lattice constants, Å": [2.953, 2.953, 2.876], "r²SCAN bulk modulus, GPa": 332, "supercell": "128 sites, at least 11.5 Å from their images", "formation energy, eV per atom": {"r²SCAN": -1.33, "PBEsol": -1.33, "RPBE": -0.95, "optB86b-vdW": -1.34}, "r²SCAN mean Bader charges, e": {"Nb": 1.59, "N": -1.59}, "r²SCAN chemical potentials, in eV from the pure elements'": {"Nb-rich": {"Nb": 0.0, "N": -2.66}, "N-rich": {"Nb": -2.66, "N": 0.0}}}, "values": {"migration barrier, eV": {"r²SCAN": 2.59, "PBEsol": 2.74, "RPBE": 2.48, "optB86b-vdW": 2.67}, "vacancy's formation energy, eV": {"against pure Nb": {"r²SCAN": 3.69, "PBEsol": 3.69, "RPBE": 3.07, "optB86b-vdW": 3.71}, "Nb-rich": {"r²SCAN": 3.69, "PBEsol": 3.69, "RPBE": 3.07, "optB86b-vdW": 3.71}, "N-rich": {"r²SCAN": 1.03, "PBEsol": 1.03, "RPBE": 1.17, "optB86b-vdW": 1.04}}, "activation energy with equilibrium vacancies, eV": {"Nb-rich": {"r²SCAN": 5.78, "PBEsol": 6.08, "RPBE": 5.18, "optB86b-vdW": 6.03}, "N-rich": {"r²SCAN": 3.12, "PBEsol": 3.42, "RPBE": 3.27, "optB86b-vdW": 3.36}}, "binding energy of the lowest pair, eV": {"r²SCAN": 0.51, "PBEsol": 0.35, "RPBE": 0.38, "optB86b-vdW": 0.35}, "activation energy at a fixed concentration of vacancies, eV": {"r²SCAN": 2.09, "PBEsol": 2.39, "RPBE": 2.1, "optB86b-vdW": 2.32}, "r²SCAN binding energy of a pair 5.11 Å apart, partly with the quicker settings, eV": -0.04, "the path's highest hop that moves the guest": {"in which": "the guest moves 1.59 Å", "its top over the lowest pair, eV": {"r²SCAN": 0.52, "PBEsol": 0.52, "RPBE": 0.5, "optB86b-vdW": 0.49}}, "directions": "That barrier is for travel within the (0 0 1) plane or any equivalent. A vacancy that goes further than 5.2 Å from the guest wasn't tried, and might open more directions at that barrier.", "migration barrier in all three dimensions (an upper bound), eV": {"r²SCAN": 3.52, "PBEsol": 3.46, "RPBE": 3.24, "optB86b-vdW": 3.39}, "agreement": "r²SCAN, PBEsol, RPBE and optB86b-vdW put the migration barrier from 2.48 to 2.74 eV, a spread of 10% of r²SCAN's value."}, "rates": {"about": "Each is log₁₀ of a rate in s⁻¹, as ν exp(−E/kT) with that functional's energy. ν is 4.1 THz, the frequency in a sine-shaped well of the limiting hop's r²SCAN height, length and mass. That leaves out the entropy and the number of equivalent hops, which can add two or more decades, and an error of 0.1 eV is 0.75 decades at 400 °C.", "one pair's passages over the highest saddle": {"100 °C": {"r²SCAN": -22.4, "PBEsol": -24.4, "RPBE": -20.9, "optB86b-vdW": -23.5}, "400 °C": {"r²SCAN": -6.8, "PBEsol": -7.9, "RPBE": -6.0, "optB86b-vdW": -7.4}, "800 °C": {"r²SCAN": 0.4, "PBEsol": -0.2, "RPBE": 1.0, "optB86b-vdW": 0.1}}}, "the lowest form, in r²SCAN": {"form": "The guest lies off the sites, 1.06 Å from the nearest. Empty sites: Nb (1.1 Å from the guest), Nb (1.8 Å from the guest).", "guest's nearest atoms' distances, Å": {"N": [1.9, 1.9, 1.9]}, "guest's Bader charge, e": 1.35, "guest's Bader volume, Å³": 11.3, "guest's moment, μB": -0.03, "relaxation volume, Å³": -2.5, "atoms around the guest (x y z from it, Å)": "N -1.61 -0.93 0.41; N 0.00 1.86 0.41; N 1.61 -0.93 0.41; Nb -1.49 -2.53 -1.07; Nb 1.45 2.55 -1.07; Nb 2.94 -0.02 -1.07; Nb 1.49 -2.53 -1.07; Nb -1.45 2.55 -1.07; Nb -2.94 -0.02 -1.07; N 1.55 -0.89 -2.57; N -1.55 -0.89 -2.57; N 0.00 1.79 -2.57; N 0.00 -3.37 0.39; N 2.92 1.69 0.39; N -2.92 1.69 0.39; Nb -1.49 -2.53 1.84; Nb 1.45 2.56 1.84; Nb 1.49 -2.53 1.84; Nb 2.94 -0.03 1.84; Nb -2.94 -0.03 1.84; Nb -1.45 2.56 1.84"}, "the highest saddle, in r²SCAN": {"on a hop in which": "an atom of Nb moves 2.79 Å", "that atom's nearest atoms' distances, Å": {"N": [1.94, 1.94, 2.52, 2.52, 2.52, 2.52]}, "guest's nearest atoms' distances, Å": {"N": [2.17, 2.17, 2.17, 2.17, 2.59, 2.59], "Nb": [2.66, 2.66]}, "guest's Bader charge, e": 1.1, "guest's Bader volume, Å³": 10.5, "guest's moment, μB": 0.01, "relaxation volume, Å³": -1.4, "atoms around the guest (x y z from it, Å)": "N -1.18 -1.08 -1.47; N -1.18 -1.08 1.47; N 0.35 1.56 -1.47; N 0.35 1.56 1.47; N 1.77 -1.02 1.59; N 1.77 -1.02 -1.59; Nb -2.65 -0.19 0.00; Nb -1.16 2.39 0.00; Nb 0.34 -0.20 -2.87; Nb 0.34 -0.20 2.87; Nb -1.11 -2.78 0.00; Nb 1.85 2.35 0.00; Nb 2.74 -1.58 0.00; N -2.63 1.52 -1.43; N -2.63 1.52 1.43"}, "path": {"about": "Energies here are r²SCAN's with the quicker settings, over form A, which is the lowest with the final ones. These hops can be repeated without end, and each round advances the guest by 2.56 Å along [1 -1 0] on average.", "forms": {"A": {"energy, eV": 0.0, "form": "The guest lies off the sites, 1.06 Å from the nearest. Empty sites: Nb (1.1 Å from the guest), Nb (1.8 Å from the guest)."}, "B": {"energy, eV": 0.1, "form": "The guest is on a site of Nb, 0.16 Å from its centre. Empty site: Nb (3.0 Å from the guest)."}, "C": {"energy, eV": 0.4, "form": "The guest lies off the sites, 1.48 Å from the nearest. Empty sites: Nb (1.5 Å from the guest), Nb (1.5 Å from the guest)."}, "D": {"energy, eV": 2.1, "form": "The guest is on a site of Nb, 0.56 Å from its centre. Empty or shared sites: Nb (3.3 Å from the guest), Nb (3.5 Å from the guest). An atom of Nb (2.5 Å from the guest) lies off the sites, 2.1 Å from an atom of N."}}, "hops": [{"from": "B", "to": "C", "in which": "the guest moves 1.59 Å", "top, eV": 0.6}, {"from": "C", "to": "B", "in which": "the guest moves 1.59 Å", "top, eV": 0.6}, {"from": "B", "to": "B", "in which": "an atom of Nb moves 2.79 Å", "top, eV": 2.65}, {"from": "B", "to": "D", "in which": "an atom of Nb moves 1.78 Å", "top, eV": 2.12}, {"from": "D", "to": "B", "in which": "an atom of Nb moves 1.4 Å", "top, eV": 2.11}]}, "run_times": ["r²SCAN relaxation of the perfect supercell, in our DFT code (128 atoms): 78 s on 16 vCPUs (AMD EPYC).", "r²SCAN single points at the full cutoff, on the fine mesh with a search for lower electronic states, and on the coarse mesh, in our DFT code, 2 runs (127 to 128 atoms): 542 to 914 s each on 16 vCPUs (AMD EPYC).", "single points in PBEsol, RPBE, optB86b-vdW, in our DFT code, 2 runs (127 to 128 atoms): 111 to 141 s each on 8 vCPUs (AMD EPYC).", "relaxations of a reference crystal or molecule in each functional, in our DFT code, 8 runs (1 to 8 atoms): 7 to 79 s each on 8 vCPUs (AMD EPYC).", "a search for forms and paths with the learned potential PET-OMat-S 1.0, which only proposes structures (127 atoms): 600 s on 8 vCPUs (AMD EPYC).", "a stretch of the search for the lowest path, which is many r²SCAN relaxations and elastic bands, in our DFT code (127 atoms): 421 s on one H100.", "r²SCAN single points at the full cutoff, on the fine mesh with a search for lower electronic states, and on the coarse mesh, in our DFT code, 6 runs (127 to 128 atoms): 32 to 140 s each on one H100.", "single points in PBEsol, RPBE, optB86b-vdW, in our DFT code, 2 runs (127 to 128 atoms): 17 to 90 s each on one H100.", "a search for single sites' forms with the learned potential PET-OMat-S 1.0, which only proposes structures, 2 runs (127 to 128 atoms): 46 to 329 s each on 4 vCPUs (AMD EPYC, Intel Xeon).", "r²SCAN relaxations of one site, in our DFT code, 2 runs (127 to 128 atoms): 106 to 113 s each on 8 vCPUs (AMD EPYC, AMD EPYC 9755)."]}